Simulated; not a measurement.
{"formula": "ZrSb", "space_group": "P2_13", "property": "electric field gradients and quadrupole couplings", "method": {"name": "r²SCAN", "program": "dft", "known_error": "In our tests on 74 crystals, 83 quadrupole couplings of various elements lay typically 10% from the measured ones, and within 25% four times in five, though small ones can be far off."}, "notes": ["The gradients are for atoms at rest. Vzz is the tensor's principal value of largest size. A coupling is the size of eQVzz/h, for the isotope's tabulated quadrupole moment Q (Stone, IAEA, INDC(NDS)-0833, 2021).", "Spin–orbit coupling is left out, which can move the gradients at and beside Sb. In our tests it moved some heavy elements' by next to nothing, and Bi's in Bi₂Se₃ by over half.", "The remaining notes are on the crystal's structure and ground state.", "A real form can lie above another if it is made at high pressure or temperature. DFT can also misrank two forms, as r²SCAN puts rutile above anatase, and hcp Co above bcc."], "caution": "Some of these results are doubtful; see the notes after them.", "structure": {"cell": {"a": 5.674}, "sites": [["Zr", "4a", 0.1064, 0.1064, 0.1064], ["Sb", "4a", 0.4073, 0.4073, 0.4073]], "relaxed_in": "r²SCAN", "starting_structure": "a calculated one from the Materials Project"}, "values": {"sites": {"Zr": {"Vzz_1e21_V_per_m2": 2.97, "asymmetry": 0.0, "isotope": "91Zr", "quadrupole_coupling_size_MHz": 12.7, "highest_NQR_line_MHz": 3.8}, "Sb": {"Vzz_1e21_V_per_m2": -5.12, "asymmetry": 0.0, "Vzz_axis": "along ⟨111⟩ (towards a neighbouring Zr)", "isotope": "121Sb", "quadrupole_coupling_size_MHz": 67.2, "highest_NQR_line_MHz": 20.2}}}, "ground_state": {"method": "r²SCAN", "program": "dft", "energy_above_hull_meV_per_atom": 9, "magnetic_order": "none"}, "notes_on_the_results": {"notes": ["Among the atoms of Sb, Vzz lies along 4 different directions.", "By Löwdin's projections, Sb's p orbital along the axis of Vzz holds 1.21 electrons, and the two across it 1.19 each on average. These counts move charge from anions to cations, so they compare only between sites with like neighbours, and to about 0.03 electron. In our tests an imbalance of under 0.2 electron followed the gradient poorly.", "At Zr, a coarser mesh of k-points may change the gradient by up to a quarter, or by 0.04 × 10²¹ V/m² where it is small.", "The remaining notes are on the crystal's structure and ground state.", "The crystal lies 9 meV per atom above another structure of this formula, one from the Materials Project in space group Cmcm."]}, "run_times": {"this_property": ["r²SCAN single point with electric field gradients (8 atoms, 2,000 k-points): 10 s on 16 vCPUs (AMD EPYC).", "r²SCAN single point with electric field gradients (8 atoms, 1,024 k-points): 22 s on 4 vCPUs (AMD EPYC).", "r²SCAN single point (8 atoms, 432 k-points): 16 s on 4 vCPUs (AMD EPYC).", "Together these used 5.2 vCPU-minutes."]}}